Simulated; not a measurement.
{"material": "amorphous Ta₀.₇Si₀.₃O₂.₃₅ on InGaAs₂", "family": "amorphous insulators on silicon, germanium and other cubic channels", "design": {"channel": "InGaAs2", "host": "Ta", "guest": "Si", "share": 0.3, "nitrogen": 0}, "what": "band alignment of amorphous Ta₀.₇Si₀.₃O₂.₃₅ and InGaAs₂(001), as the mean of 10 stacks", "method": "A stack is periodic, with two abrupt interfaces on InGaAs₂(001), and has no native oxide, interlayer, hydrogen or fixed charge. Both of the channel's faces end in Ga and In. The insulator has just enough extra anions to take the electrons of the faces' cut bonds. The channel is an unstrained, ordered cell of eight atoms, and not a random alloy. The insulator was melted and quenched between the faces by the learned potential PET-MAD, with every mass set to 25 u, under restraints that keep the channel whole, its back bonds free of anions, the anions apart and the film unpolarised. Then r²SCAN relaxed it for up to about eight steps at one k-point, with the channel's inner planes held, and lined up the two sides by the potentials at their atoms. The insulator's edges are medians over 6 cells of the glass alone, which PET-MAD quenched and r²SCAN relaxed. They are from PBE0 with 1/ε∞ of exact exchange, in one snapshot of PET-MAD's zero-point and 300 K vibrations. The channel's edges are HSE06's at r²SCAN's lattice, with the valence edge raised as spin–orbit coupling raises r²SCAN's. The code is our DFT code, but for the channel's lattice and spin–orbit shift and the glass's ε∞, which are VASP's. The optical permittivity is from r²SCAN in VASP.", "check_against_measurements": {"summary": "This method failed its check, against internal photoemission from one group on 12 channels and photoemission from seven groups on silicon. Between channels, a change in the insulator's conduction edge over the channel's valence edge was 0.68 eV off (root mean square), where 0.5 was allowed and predicting no change gives 0.70. A change of insulator was 0.69 eV off for electrons, against 0.64, and 0.87 for holes, against 0.92. Without silica, both were about twice as far off as predicting no change. Against internal photoemission, the conduction edges of insulators other than silica lay 0.5 eV too low on silicon, on average, and 0.5 eV too high on germanium. Barriers for holes were 0.7 eV too high on average, and Al₂O₃'s and HfO₂'s on silicon 0.9 to 2.3 eV too high. Nine of the alloy channels weren't compared, SiGe among them. The channel's gap, which the barrier for electrons subtracts, is unchecked, as are the density, the permittivity and the bonds.", "properties": {}}, "caveats": ["The potential feels no long-range field, and it sets where the ions near the interface end up, and so the interface's dipole. Melting eight pairs again in r²SCAN moved their mean barriers by up to 0.7 eV, and the standard errors leave that out.", "A stack has a gap if r²SCAN gives it over 0.3 eV at its one k-point. The others are averaged in, and the mean is unsound if they are the majority.", "By our own rule, a cell is partly crystallised if its cations' strongest Bragg peak is over half a perfect crystal's. Glassy ones have 0.15 to 0.4 of it, and some lie between.", "The hybrid's gaps of these glasses can miss those of real films by about 2 eV either way. Silica's is 9.9 eV against a measured 8.9 (Afanas'ev and Stesmans, 2000)."], "percent_of_stacks_with_a_gap": 100.0, "channel_gap_ev": 0.52, "values": {"electron_barrier_ev": 2.303, "hole_barrier_ev": 3.362, "insulator_gap_ev": 6.186, "density_g_cm3": 5.44, "optical_permittivity": 3.288}, "standard_errors_of_sampling": {"electron_barrier_ev": 0.142, "hole_barrier_ev": 0.145, "insulator_gap_ev": 0.073, "density_g_cm3": 0.061, "optical_permittivity": 0.044}, "standard_deviation_between_stacks_ev": 0.43, "with_the_glass_edges_from": {"r2scan": {"electron_barrier_ev": 1.491, "hole_barrier_ev": 2.133}, "hse06": {"electron_barrier_ev": 1.868, "hole_barrier_ev": 2.862}, "dielectric_dependent_pbe0_at_rest": {"electron_barrier_ev": 2.448, "hole_barrier_ev": 3.629}}, "partly_crystallised_but_counted_with_the_rest": {"stacks": "0 of 10", "cells_of_the_glass": "0 of 6"}, "definitions": "The barrier for holes is the channel's valence edge less the insulator's, and that for electrons is the insulator's conduction edge less the channel's. By our own rule, the glass's valence edge passes over one filled level for every 20 anions, which in oxides usually puts it 0.2 to 0.7 eV under the highest, and with nitrogen can put it further. Its conduction edge passes over up to as many empty levels that are spread over fewer than ten atoms.", "run_times": ["r²SCAN and HSE06 on the channel's crystal in our DFT code (8 atoms): 279 s on 16 vCPUs (AMD EPYC).", "melt, quench and vibrations of the glass with PET-MAD, 6 runs (104 atoms): 1,249 to 1,874 s each on 4 vCPUs (AMD EPYC, Intel Xeon).", "r²SCAN relaxation of the glass in our DFT code, 6 runs (104 atoms): 142 to 403 s each on 16 vCPUs (AMD EPYC, Intel Xeon).", "levels of the glass in our DFT code, once with HSE06 and twice with dielectric-dependent PBE0, 6 runs (104 atoms): 232 to 567 s each on 16 vCPUs (AMD EPYC, Intel Xeon).", "melt and quench of the insulator on the channel with PET-MAD, 10 runs (244 atoms): 853 to 1,326 s each on 16 vCPUs (AMD EPYC, Intel Xeon).", "r²SCAN relaxation of the stack in our DFT code, 10 runs (244 atoms): 240 to 508 s each on 16 vCPUs (AMD EPYC, Intel Xeon)."]}